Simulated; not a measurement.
{"formula": "LaScSi", "space_group": "P4/nmm", "property": "optical response and colour of a metal", "method": {"name": "r²SCAN", "program": "dft", "known_error": "In our tests on 21 metals, its reflectance near 633 nm missed the measured one by 4 percentage points in the median, but by 19 to 28 in copper, TiN and AuAl₂, and in an earlier test by 38 in VN."}, "notes": ["The spectrum is that of independent particles, without local fields or spin–orbit coupling. The free electrons' damping isn't calculated, but taken as 0.1 eV. The transitions between bands are smeared by 0.1 eV, and their lifetimes, which would smooth peaks and dips, are left out.", "A reflectance is a flat surface's at normal incidence, and the colour is that of its mirror reflection in daylight. They and ε are means over polarisations. The film is free-standing and has that mean ε, and the sunlight is AM1.5G. The sphere is far smaller than the wavelength, and a value for a range is a mean over photon energy.", "These are the figures of the magnetic order that is given, and can change much with that order. The plasma energy and colour can be far off if the moments are false. r²SCAN misplaces the f levels of La, so the transitions from or to them are unreliable.", "The lowest plasmon is taken as the first energy at which ε₁ rises through zero with an ε₂ under 2, or under 5 if that zero is sharp. The strongest peak of energy loss can lie far higher. Over 8 eV ε₁ often grazes zero, so the plasmon can be many eV wide, and another zero could have counted. Its energy hasn't been tested against measurement.", "The remaining notes are on the crystal's structure and ground state.", "r²SCAN can give a metal moments that are too large, or that the real one lacks, and can choose the wrong order."], "values": {"unscreened_plasma_energy_of_free_electrons_eV": 2.35, "polarisation_of_plasmon_and_onset": "none, as they are those of the mean ε", "lowest_plasmon_eV": 13.38, "interband_onset_eV": null, "reflectance_percent": {"450 nm": 48, "550 nm": 50, "633 nm": 47, "650 nm": 46}, "permittivity_at_633_nm": {"ε1": 11, "ε2": 18}, "interband_ε2": {"0.5 eV": 17, "0.75 eV": 19, "1 eV": 19, "1.25 eV": 14, "1.5 eV": 13, "2 eV": 18, "3 eV": 12, "5 eV": 6.2}, "colour_CIELAB": {"L*": 76, "a*": -2, "b*": 1, "C*": 2}, "sunlight_absorbed_by_an_opaque_piece_percent": 54, "daylight_through_a_10_nm_film_percent": 23, "width_of_hyperbolic_range_eV": 0.0, "absorption_of_a_small_sphere_in_water_um2_per_um3": {"400 to 700 nm": 14, "700 to 1350 nm": 5.3}, "mean_interband_ε2_from_800_to_2500_nm": 16}, "structure": {"origin_choice": 2, "cell": {"a": 4.38, "c": 7.994}, "sites": [["La", "2c", 0.25, 0.25, 0.3581], ["Sc", "2a", 0.75, 0.25, 0], ["Si", "2c", 0.25, 0.25, 0.7722]], "relaxed_in": "r²SCAN", "starting_structure": "a calculated one from the Alexandria database"}, "ground_state": {"method": "r²SCAN", "program": "dft", "energy_above_hull_meV_per_atom": 0, "magnetic_order": "ferromagnetic"}, "notes_on_the_results": {"notes": ["The free electrons' plasma energy is 2.35 eV (2.3 across c and 2.4 along c). The mean ε₁ first rises through zero at 0.50 eV, but with an ε₂ of 22 that is too damped to count as a plasmon. The lowest zero that is sharp, or has little loss, is the plasmon at 13.38 eV.", "Up to 8 eV, the mean ε₂ of the transitions between bands has local peaks of 21 at 0.9 eV and 20 at 2.2 eV. It is already over 1 at 0.3 eV, the lowest energy that is looked at, so no onset is given. A clear window, in which it stays under 1 just above the plasmon, is looked for only where the plasmon lies under 5 eV.", "The absorption of a small sphere of it in water has no strong, clear peak between 0.5 and 5 eV, but rises to 65 μm² per μm³ by 5 eV. The sphere's plasmon needs ε₁ near −3.5 and a small ε₂.", "From 2.30 eV to 3.36 eV, ε₁ is negative for one polarisation and positive for another, and that is the widest of several such stretches. But to count as hyperbolic it has to be larger in size than ε₂ in both, and no such range is 0.05 eV wide. Within that stretch it comes nearest at 2.72 eV, where ε is 2.4 + 15i across c and −2.6 + 14i along c."]}, "run_times": {"this_property": ["r²SCAN single point with independent-particle optics (6 atoms, 576 k-points, 107 bands, k·p interpolation between the k-points, spin-polarised): 2.6 min on 4 vCPUs (Intel Xeon)."]}}